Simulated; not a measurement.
{"formula": "Tl3TbEr2Te6", "space_group": "C2/m", "property": "refractive index and optical absorption", "method": {"name": "r²SCAN+rVV10 by independent particles, moved to HSE06's gap, without excitons, local fields, phonons or spin–orbit coupling", "program": "our DFT code", "known_error": "We have no test with 4f electrons held in the core, and in our tests on 54 other crystals with direct gaps over 1.2 eV, it missed the refractive index measured below the gap by 3% on average."}, "notes": ["The onsets share the error of HSE06's gap. In our tests on six semiconductors with 4f electrons in the core, HSE06's gap was narrower than the measured one, mostly an edge of absorption, by 0.35 eV on average and by up to 0.6.", "Coordinates of k are in the reciprocal axes of the conventional cell.", "The remaining notes are on the crystal's structure and ground state.", "Tb and Er are calculated as trivalent, with their 4f electrons held in the core, so those moments and levels are left out. Their PAW files are pslibrary's, regenerated with an added f projector that was set by agreement with VASP.", "Without spin–orbit coupling, a narrow gap in r²SCAN+rVV10 of a compound of Sb, Te, Hg or Tl can be too wide as well as too narrow.", "With spin–orbit coupling a gap in r²SCAN+rVV10 is usually too narrow, so it needn't be nearer the real one than the gap without.", "The ground state's values with spin–orbit coupling are our DFT code's without it, plus the changes that VASP finds in r²SCAN, since our DFT code can't add it with our PAW files that hold 4f electrons in the core."], "caution": "Some of these results are doubtful; see the notes after them.", "structure": {"cell": {"a": 7.596, "b": 13.155, "c": 8.478, "beta": 107.37}, "sites": [["Tl", "2a", 0, 0, 0], ["Tl", "4g", 0, 0.3346, 0], ["Tb", "2d", 0, 0.5, 0.5], ["Er", "4h", 0, 0.1668, 0.5], ["Te", "4i", 0.2346, 0, 0.7135], ["Te", "8j", 0.2398, 0.3318, 0.7145]], "relaxed_in": "r²SCAN+rVV10", "starting_structure": "a calculated one from the Alexandria database"}, "values": {"refractive_index_at_long_wavelengths": 3.01, "electronic_permittivity": 9.06, "refractive_index_at_589_nm": 3.5, "refractive_index_at_589_nm_by_polarisation": {"along b": 3.47, "along a": 3.47, "perpendicular to the ab plane": 3.55}, "birefringence_at_long_wavelengths": 0.079, "birefringence_at_589_nm": 0.078, "abbe_number": null, "onset_of_direct_absorption_at_1_per_μm_eV": 2.38, "onset_above_band_gap_eV": 1.42, "onset_of_direct_absorption_at_10_per_μm_eV": 2.86, "direct_absorption_at_589_nm_per_μm": 0.066, "efficiency_of_an_ideal_solar_cell_0.5_μm_thick_by_direct_absorption_percent": 4.9}, "ground_state": {"method": "r²SCAN+rVV10", "program": "our DFT code", "energy_above_hull_meV_per_atom": 0, "magnetic_order_without_4f_moments": "none"}, "notes_on_the_results": {"notes": ["Every transition is moved up by 0.21 eV, which makes the least direct gap 1.55 eV, as in HSE06. The band gap in HSE06 is 0.96 eV, and without phonons nothing is absorbed between the two.", "The transition across r²SCAN+rVV10's least direct gap, at a point near k = (0, 0.1, 0.5), is forbidden or nearly so: its Kane energy 2|p|²/m is under 0.01 eV. The first transition at that point whose mean Kane energy is 1 eV or more lies 1.34 eV higher.", "Direct absorption that is under 1 per μm, but can still matter in a thick piece, begins at the least direct gap of 1.55 eV.", "The polarisations' onsets lie close together: their spread, from where one reaches 1 per μm to where all do, is 0.03 eV.", "Up to 9 eV, the mean ε₂, smoothed by 0.1 eV, has peaks of 15 at 3.2 eV, 20 at 4.2 eV and 3.4 at 7.6 eV.", "Light of 589 nm lies above the direct gap, so the index there is the real part of a complex one, which we haven't tested and which can change fast with the wavelength. The mean index rises by 0.5629 from 656 to 486 nm, for an Abbe number of 4.4, which doesn't count, since the crystal absorbs at or near those wavelengths.", "Sunlight (AM1.5G) offers 50.7 mA/cm² above the band gap of 0.96 eV, of which a film 500 nm thick on a mirror, with no reflection at its front, absorbs 8.7 by direct transitions. With only the radiative loss of a perfect absorber with that gap, a film's efficiency would be 4.9%. With so indirect a gap a real film also absorbs with a phonon's help, as silicon does, and could be far more efficient.", "If p, d or f levels of Tl and Te form a band edge, spin–orbit coupling mixes them, which can brighten a weak or forbidden transition, though not one that parity forbids. The 4f electrons of Tb and Er are held in the core, so every transition from or to them is missing, and the real crystal can absorb light below these onsets.", "Spin–orbit coupling, which is left out, narrows the least direct gap by an estimated 0.25 eV, and may move the onsets by as much. The absorption at 589 nm could then be much stronger.", "The remaining notes are on the crystal's structure and ground state.", "The ground state's band edges weren't searched for again with spin–orbit coupling, so its gap with that may be too wide."]}, "run_times": {"this_property": ["Our DFT code, HSE06 single point with band energies (12 atoms, 36 k-points, bands at 8 k-points): 5.4 min on 16 vCPUs (Intel Xeon).", "Our DFT code, r²SCAN+rVV10 single point with independent-particle optics (12 atoms, 100 k-points, 169 bands, k·p interpolation between the k-points): 76 s on 16 vCPUs (Intel Xeon).", "Our DFT code, r²SCAN+rVV10 single point with independent-particle optics (12 atoms, 100 k-points, 1 k-point for the optics, 36 empty bands): 19 s on 16 vCPUs (Intel Xeon).", "Together these used 1.9 vCPU-hours."]}}